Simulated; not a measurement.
{"formula": "GeSe2", "space_group": "I-42d", "property": "a dopant's or impurity's charge states, levels and formation energy", "of": {"defect": "interstitial K"}, "series": ["Guests between the atoms in GeSe2 (I-42d)", "K between the atoms in different crystals"], "results": {"r²SCAN+rVV10": {"method": {"name": "r²SCAN+rVV10 supercell at one k-point, searched from several starting structures in PBEsol, corrected for its size, and set against HSE06's band edges, with the energies of the states that are stable or nearly so from a larger supercell of 96 atoms", "program": "VASP 6.6.1 for the supercells and the alignment of the band edges, and our DFT code for the host's permittivities, gap in HSE06 and competing phases, with our own scripts for the search, the relaxations and the size correction", "known_error": "As it's run here, against 10 measured levels of interstitials (all in Si or Ge), this method was 0.08 eV off on average, or 7% of the gap (18% at worst), where guessing mid-gap is 27% off. Any that it didn't find in the gap (2) count as at its edge. That passed our mark. The tests of the method as it's run here weren't blind: the calculation, and our rules for which values count, were refined after results on those cases had been seen, though nothing was fitted to them. Formation energies were checked only for 8 interstitial 3d metals in Si, and were 0.43 eV (16%) from measured ones on average, and mostly too low.", "formation_energies": "They are VASP's, all lowered by 0.03 eV, which is our DFT code's difference from it on single points at a charge of +1, each with its own elements. That is because VASP's PAW files here are lighter."}, "values": {"host_band_gap_in_HSE06_eV": 2.38, "stable_charges": [1], "further_charges_may_be_stable": true, "transition_levels": [], "formation_energy_with_fermi_level_at_valence_band_top_eV": {"+1": 0.43}, "formation_energy_with_fermi_level_in_mid_gap_eV": 1.61, "growth_for_these_energies": {"favours_the_defect": "most", "chemical_potentials_from_elements_at_0_K_eV": {"K": -2.54}, "in_equilibrium_with": ["solid KGe₂Se₄ (structure by analogy)"]}}, "bader_charges": {"method": "Bader's partition of r²SCAN+rVV10's density in our DFT code, on VASP's structures and spins, in units of e. They are usually much smaller than formal charges.", "by_the_cell's_charge": {"+1": {"guest": 0.78, "nearest_neighbours": [{"element": "Se", "count": 4, "mean_charge": -0.59, "in_the_perfect_crystal": -0.5}]}, "−1": {"guest": 0.78, "nearest_neighbours": [{"element": "Se", "count": 4, "mean_charge": -0.62, "in_the_perfect_crystal": -0.5}]}, "−3": {"guest": 0.77, "nearest_neighbours": [{"element": "Ge", "count": 1, "in_the_perfect_crystal": 1.01}, {"element": "Se", "count": 5, "mean_charge": -0.66, "in_the_perfect_crystal": -0.5}]}}}, "second_code": {"method": "Our DFT code repeated the stable states in r²SCAN+rVV10 as single points on VASP's structures and spins, with its own PAW files and its own energies of the elements. It then searched each for a lower electronic state, with the spin free and the atoms held. The structures, the band edges, any change in a larger supercell and any hydrogen-like estimate are taken from the first calculation, so those aren't checked.", "formation_energy_from_the_elements_in_mid_gap": {"VASP_eV": -0.9, "dft_eV": -0.93, "difference_as_percent": -3.0}, "search_by_charge": {"+1": "It found no state more than 0.05 eV lower.", "−1": "It found no state more than 0.05 eV lower.", "−3": "It found no state more than 0.05 eV lower."}}}, "HSE06": {"method": {"name": "HSE06 supercell at one k-point, with the atoms relaxed from where r²SCAN+rVV10 left them after a search in PBEsol, and corrected for its size, with r²SCAN+rVV10's changes of energy in a larger supercell of 96 atoms", "program": "Our DFT code, after the semilocal runs in VASP 6.6.1, with our own scripts for the search, the relaxations and the size correction", "known_error": "As it's run here, against 9 measured levels of interstitials (all in Si or Ge), this method was 0.13 eV off on average, or 12% of the gap (28% at worst), where guessing mid-gap is 26% off. Any that it didn't find in the gap (2) count as at its edge. That missed our pass mark, since it lacked over a fifth of the levels. It gave no value for 1 more. The tests of the method as it's run here weren't blind: the calculation, and our rules for which values count, were refined after results on those cases had been seen, though nothing was fitted to them."}, "values": {"host_band_gap_eV": 2.45, "stable_charges": [1], "further_charges_may_be_stable": true, "transition_levels": []}}, "DD-RSH-CAM": {"method": {"name": "DD-RSH-CAM supercell at one k-point, with the atoms relaxed from where r²SCAN+rVV10 left them after a search in PBEsol, and corrected for its size, with r²SCAN+rVV10's changes of energy in a larger supercell of 96 atoms", "program": "Our DFT code, after the semilocal runs in VASP 6.6.1, with our own scripts for the search, the relaxations and the size correction", "known_error": "As it's run here, against 9 measured levels of interstitials (all in Si or Ge), this method was 0.23 eV off on average, or 20% of the gap (54% at worst), and mostly too high, where guessing mid-gap is 26% off. Any that it didn't find in the gap (2) count as at its edge. That missed our pass mark, since it lacked over a fifth of the levels. It gave no value for 1 more. The tests of the method as it's run here weren't blind: the calculation, and our rules for which values count, were refined after results on those cases had been seen, though nothing was fitted to them."}, "values": {"host_band_gap_eV": 2.85, "stable_charges": [1], "further_charges_may_be_stable": true, "transition_levels": []}}}, "formation_energy_from_the_elements_in_mid_gap": {"about": "The guest comes from its element at 0 K, and any atom that it replaces returns to its own, so no compound limits their chemical potentials. The Fermi level is in the middle of HSE06's gap, and each method has its own lowest charge there. The elements have r²SCAN's structures and magnetic orders in each method, but for weak moments and moves worth under 0.05 eV, and any change that r²SCAN found in a larger supercell is added in each. Unless it's noted otherwise, the r²SCAN and rev-vdW-DF2 values are VASP's, shifted by our DFT code's difference from it on single points in r²SCAN. The HSE06 value comes from the same code and supercells as its levels, with no dispersion forces. The rev-vdW-DF2 value comes from single points in VASP on r²SCAN's structures and spins, at each charge within 0.5 eV of the lowest in r²SCAN. HSE06's and rev-vdW-DF2's formation energies haven't been checked against measurements.", "r²SCAN+rVV10": {"program": "VASP, shifted towards our DFT code", "charge": 1, "energy_eV": -0.93}, "HSE06": {"program": "our DFT code", "charge": 1, "by_charge_with_fermi_level_at_valence_band_top_eV": {"+1": -1.86}}, "rev-vdW-DF2": {"program": "VASP, shifted towards our DFT code", "charge": 1, "energy_eV": -0.82}}, "explaining_quantities": {"about": "These are for the first supercell, and the charges that came out stable, except those whose energy is only an estimate. Each functional relaxes from the last one's structure, and stops once it's predicted to gain under 8 meV more (16 in r²SCAN, after its first step), so distances may be a few hundredths of an Å off its own minimum, or still the last one's. One k-point can split bonds that should be equal, by as much as 6% for a soft centre in a narrow gap, and so a splitting of that size doesn't show a real distortion. A guest's move off its site may be false too. Orbitals are Kohn–Sham ones at the supercell's one k-point, which misses the band edges, and count from that functional's own valence-band top with no correction for the cell's charge, so they aren't transition levels. The nearest atoms needn't all be bonded.", "host_band_edges_on_r²SCAN+rVV10's_structure_with_the_mean_potentials_aligned": {"r²SCAN+rVV10": {"valence_band_top_eV": 0.0, "conduction_band_bottom_eV": 1.8}, "HSE06": {"valence_band_top_eV": -0.28, "conduction_band_bottom_eV": 2.09}}, "host_static_permittivity_in_r²SCAN_principal_values": [9.4, 9.4, 10.5], "r²SCAN+rVV10": {"moments_and_shares": "within VASP's atomic spheres", "by_charge": {"+1": {"nearest_atoms_Å": {"Se": [2.87, 2.89, 2.99, 3.02, 3.58]}, "largest_move_of_a_host_atom_Å": 0.81, "the_cell's_moment_μB": 0, "highest_filled_orbital": {"eV": -0.17, "percent_on_the_guest": 0}, "lowest_empty_orbital": {"eV": 1.97, "percent_on_the_guest": 0}}, "-1": {"is_settled": false, "nearest_atoms_Å": {"Se": [2.88, 2.98, 3.02, 3.1, 3.52]}, "the_cell's_moment_μB": 0, "highest_filled_orbital": {"percent_on_the_guest": 0}, "lowest_empty_orbital": {"eV": 1.96, "percent_on_the_guest": 0}}, "-3": {"is_settled": false, "nearest_atoms_Å": {"Se": [2.92, 2.95, 3.02, 3.11, 3.5, 3.57], "Ge": [3.54]}, "largest_move_of_a_host_atom_Å": 0.94, "the_cell's_moment_μB": 0, "highest_filled_orbital": {"eV": 0.57, "percent_on_the_guest": 0}, "lowest_empty_orbital": {"eV": 1.95, "percent_on_the_guest": 0}}}}, "HSE06": {"moments_and_shares": "Hirshfeld's and Voronoi's, in our DFT code", "by_charge": {"+1": {"nearest_atoms_Å": {"Se": [2.9, 2.92, 3.01, 3.03, 3.59]}, "largest_move_of_a_host_atom_Å": 0.8, "the_cell's_moment_μB": 0, "highest_filled_orbital": {"eV": -0.18, "percent_on_the_guest": 0}, "lowest_empty_orbital": {"eV": 2.61, "percent_on_the_guest": 0}}, "-1": {"is_settled": false, "nearest_atoms_Å": {"Se": [2.9, 2.99, 3.05, 3.09, 3.52], "Ge": [3.61]}, "the_cell's_moment_μB": 0, "highest_filled_orbital": {"eV": 0.81, "percent_on_the_guest": 0}, "lowest_empty_orbital": {"eV": 2.6, "percent_on_the_guest": 0}}, "-3": {"is_settled": false, "nearest_atoms_Å": {"Se": [2.96, 2.97, 3.02, 3.13, 3.47, 3.62], "Ge": [3.52]}, "largest_move_of_a_host_atom_Å": 0.94, "the_cell's_moment_μB": 0, "highest_filled_orbital": {"eV": 0.77, "percent_on_the_guest": 0}, "lowest_empty_orbital": {"eV": 2.59, "percent_on_the_guest": 0}}}}, "DD-RSH-CAM": {"moments_and_shares": "Hirshfeld's and Voronoi's, in our DFT code", "by_charge": {"+1": {"nearest_atoms_Å": {"Se": [2.89, 2.91, 3.0, 3.03, 3.58]}, "largest_move_of_a_host_atom_Å": 0.79, "the_cell's_moment_μB": 0, "highest_filled_orbital": {"eV": -0.19, "percent_on_the_guest": 0}, "lowest_empty_orbital": {"eV": 3.04, "percent_on_the_guest": 1}}, "-1": {"is_settled": false, "nearest_atoms_Å": {"Se": [2.89, 2.98, 3.04, 3.09, 3.52], "Ge": [3.61]}, "largest_move_of_a_host_atom_Å": 1.09, "the_cell's_moment_μB": 0, "highest_filled_orbital": {"percent_on_the_guest": 0}, "lowest_empty_orbital": {"eV": 3.02, "percent_on_the_guest": 0}}, "-3": {"is_settled": false, "nearest_atoms_Å": {"Se": [2.96, 2.97, 3.01, 3.12, 3.45, 3.63], "Ge": [3.51]}, "largest_move_of_a_host_atom_Å": 0.94, "the_cell's_moment_μB": 0, "highest_filled_orbital": {"eV": 0.86, "percent_on_the_guest": 0}, "lowest_empty_orbital": {"eV": 3.01, "percent_on_the_guest": 0}}}}}, "structure": {"host": {"relaxed_in": "r²SCAN+rVV10", "relaxed_by": "our DFT code", "cell": {"a": 5.793, "c": 9.642}, "sites": [["Ge", "4a", 0, 0, 0], ["Se", "8d", 0.2477, 0.25, 0.125]], "starting_structure": "a calculated one from the Materials Project"}, "defect_in_r²SCAN+rVV10": {"supercell_vectors_Å": [[-11.586, 0.0, 0.0], [0.0, -11.586, 0.0], [-5.793, -5.793, 9.642]], "the_16_nearest_atoms_from_the_guest_by_charge_Å": {"+1": [["Se", -1.91, 1.76, -1.23], ["Se", 1.81, -1.99, -1.06], ["Se", 1.8, 1.39, 1.94], ["Se", -1.73, -1.68, 1.82], ["Se", 1.47, 1.26, -3.01], ["Ge", 3.07, -0.19, -2.0], ["Se", -1.46, -1.55, -3.03], ["Ge", -3.12, -0.11, -2.08], ["Ge", 0.03, 2.75, 2.82], ["Ge", 3.06, 2.77, 0.48], ["Ge", -0.07, -3.08, 2.81], ["Ge", -3.07, 2.93, 0.45], ["Ge", 0.01, -0.14, -4.28], ["Ge", -3.05, -3.07, 0.42], ["Se", -1.43, 1.29, 3.96], ["Ge", 3.06, -3.2, 0.52]], "-1, not settled": [["Se", -2.01, -1.29, 1.61], ["Se", 1.73, 2.31, 0.77], ["Se", 1.81, -1.11, -2.14], ["Se", -1.62, 2.04, -1.68], ["Se", 1.55, -0.8, 3.06], ["Ge", 3.01, 0.63, 1.88], ["Ge", -2.95, -2.4, -0.19], ["Se", -0.96, 2.25, 2.94], ["Ge", 0.04, -2.46, -3.01], ["Ge", 3.02, -2.42, -0.55], ["Se", -1.26, -3.64, -1.44], ["Se", 1.56, -3.77, 0.72], ["Ge", -3.18, 0.65, 2.73], ["Ge", 0.18, 0.76, 4.28], ["Se", -1.44, -0.91, -4.07], ["Ge", -0.09, 3.48, -2.77]], "-3, not settled": [["Se", 2.14, 1.8, 0.84], ["Se", -1.89, -1.74, 1.46], ["Se", -2.15, 1.14, -1.78], ["Se", 1.84, -1.67, -1.87], ["Se", -0.89, 1.7, 2.93], ["Ge", -0.04, 2.92, -2.0], ["Se", 1.6, -1.35, 2.9], ["Ge", 3.27, -0.02, 1.9], ["Se", 1.4, 1.41, -3.47], ["Ge", -2.87, -2.92, -0.27], ["Ge", -3.17, 2.6, -0.32], ["Ge", -3.12, 0.08, 2.74], ["Ge", 0.14, -3.0, -2.89], ["Ge", 0.3, 0.18, 4.22], ["Ge", 3.14, -3.08, -0.43], ["Se", -1.52, 4.12, 0.62]]}}}, "notes": {"on all the methods": ["Charges from +1 to −3 were calculated, in a supercell of 48 atoms whose images lie 11.6 Å apart. There, at one mean-value k-point, away from Γ, VASP relaxed 153 defect structures with PBEsol, and then, with r²SCAN+rVV10, the best at each charge that the defect held. A relaxation stops, often at its first step in the second functional, once it is predicted to gain under 4 meV more in the first or 8 meV in the second (16 after its first step), and that gain is counted. One that runs out of steps may have up to 50 meV left. The size correction (after Kumagai and Oba) uses a static permittivity of 9.4 to 10.5 by axis. Of the structures in PBEsol, 120 began from random places, at charges of +1, 0, −1, −2 and −3, and 26 of these came to no usable end. An earlier best structure at each such charge was also relaxed further in PBEsol, towards a tolerance of 0.2 meV. Where PBEsol left other forms near the best there, the lowest few were relaxed in r²SCAN+rVV10 too. Last, one in PBEsol began from the best structure of a nearby charge. That stage found no clearly lower state that is counted. Since the first supercell's size can decide between close structures, eleven more of them, at charges of +1, 0, −1, −2 and −3, were relaxed in r²SCAN+rVV10 in a larger one too. No clearly lower state came of that.", "Only its likeliest places and some random ones were calculated, so a lower one may have been missed.", "A guest that takes a host atom's site, and leaves that atom between the others, can count as this defect too, but the search often misses such forms. The values aren't compared with those of the two as separate defects, which may cost less.", "Only the nearest neighbours are listed, so longer bonds may be left out.", "Every value leaves out spin–orbit coupling, which in r²SCAN+rVV10 narrows the host's gap by 0.06 eV (4%).", "The host was relaxed with its symmetry kept. On a coarser k-mesh that both codes took, VASP's gap with the supercell's PAW files differs from our DFT code's in HSE06 by +0.000 eV (+0.0%), and in DD-RSH-CAM by −0.019 eV (−0.7%).", "DD-RSH-CAM's share of exact exchange comes from the electronic permittivity in r²SCAN, and wasn't made self-consistent. Fitted to the screening in the random-phase approximation on r²SCAN's bands, its inverse range is 1.19 Å⁻¹.", "The search can still miss a lower structure. In 91 settled defects of a random sample, twelve further random starting structures at each charge that they held lowered the least energy at some Fermi level by over 0.1 eV in 11, in r²SCAN's first supercell. The median of those falls was 0.4 eV (17% of the gap), and the largest 1.9 eV. Counting unstable charges too, 27 of 424 states fell by over 0.1 eV. This record's search had one more round than was tested there, and how often that still misses a structure wasn't measured.", "To scale any error here, 0.1 eV is 4.2% of this crystal's gap in HSE06. The tests and other runs of ours that the methods' notes cite mostly used earlier builds of the programs."], "on r²SCAN+rVV10": ["Aligned by the mean electrostatic potential, HSE06's valence-band top lies 0.28 eV below r²SCAN+rVV10's, and its conduction-band bottom 0.29 eV above r²SCAN+rVV10's, whose gap is 1.80 eV with the supercell's settings. Unless it is said below, a deep level stays put while those edges move, so its depth changes by that edge's shift.", "With r²SCAN+rVV10, VASP also relaxed the states that are stable or nearly so in a larger supercell, of 96 atoms whose images lie 15.1 Å apart, and corrected them likewise. That changed their energies by −0.05 eV at +1, +0.01 eV at 0, +0.14 eV at −1, +0.24 eV at −2 and +0.41 eV at −3. The results include those changes, while the structures and the relaxation that follows a capture are the first cell's. Any other charge takes the change of the nearest one that was repeated. Counting from the valence-band top, the first cell alone gave (+1/−1) at 1.62 eV; (−1/−3) at 2.06 eV. Not all of that is settled. A still larger cell might move (−1/−3) by up to as much again, either way.", "At a charge of +1, it has 4 Se at 2.87 to 3.02 Å, and 2 Se atoms have moved 0.6 to 0.8 Å away from it. At a charge of −1, it has 4 Se at 2.88 to 3.10 Å, and one Se atom has moved 1.1 Å away from it. At a charge of −3, it has 5 Se at 2.92 to 3.50 Å and 1 Ge at 3.54 Å, and 3 Se atoms have moved 0.7 to 0.9 Å off their sites.", "From its element at 0 K, whatever else that would form, it costs 2.54 eV less.", "The following capture's numbers are only for information, and aren't settled, since the energy of one of its two charges isn't. At a charge of −1 the defect can capture a hole from the valence-band top, which frees 1.57 eV. The atoms then move, by 6.0 amu^½ Å in mass-weighted distance, and give 0.47 eV to phonons, so the emission peaks at 1.10 eV. Of that relaxation, 0.04 eV is the correction for the cell's size, mostly for the ions' polarisation beyond it. The motion and its forces are only those within the cell. By the forces that set off that motion, the phonons' mean energy is 17 meV, and so the Huang–Rhys factor is 29. That makes the band 0.21 eV wide at half its height in the cold, and 0.37 eV at 300 K. The two states' parabolas cross 0.64 eV up, which is the classical barrier to capture without light. Any error in HSE06's gap passes into these energies. This capture is at the level (0/−1), 1.57 eV above the valence-band top and 0.80 eV below the conduction-band bottom. That isn't among the levels above, since the state at a charge of 0 misses being stable by 0.14 eV where it comes nearest. In that state, with one unpaired electron and 71% of the atoms' spin on two Se and one Ge, it has 4 Se at 2.88 to 3.07 Å, and one Se atom has moved 1.0 Å away from it.", "At a charge of −1, −2 and −3 at least one starting structure didn't settle, or moved atoms too far out for this cell, and is left out. At a charge of −1 and −3 even the tetrahedra far from the defect turn, though they keep their bonds, so the energy there depends more than usual on the cell's size. At a charge of −1 or −3 the defect has more electrons than its kind usually holds. The extra electrons may be trapped on the host's atoms beside it, and no run shows whether they would be lower if trapped far away. The search stops at a charge of −3, though the defect may have room for more electrons. So a level may be missing, and the formation energy too high where the Fermi level is high. Runs beyond it were made, but some didn't settle or moved atoms too far out for this cell.", "These further numbers aren't settled. At a charge of 0 the search for a trapped electron found one that is bound by 0.58 eV, but only 25% of it lies on its leading atom. The distortion that traps the electron costs 0.75 eV, so that its light would peak at 1.05 eV.", "A charge more negative than 0 would be unusual for this defect, and isn't counted. Whether a charge more negative than +1 is stable isn't known, since that turns on an energy that this method can't give.", "These numbers aren't settled, and are only for information. With the Fermi level at the valence-band top, the formation energy came out at 2.28 eV at a charge of 0, 3.85 eV at −1, 6.16 eV at −2 and 8.24 eV at −3. Counted from the valence-band top, the runs put the level (+1/−1) at 1.71 eV and the level (−1/−3) at 2.19 eV.", "The chemical potentials rest on energies at 0 K in r²SCAN+rVV10, by our DFT code, of the elements, the host and any competing phases, each relaxed within its symmetry and searched for lower magnetic states in small cells. Those phases were picked from lists of known and predicted crystals by earlier calculations and learned potentials' estimates, so one may have been missed. Unmeasured cells that seem to be only the host with a little of the guest weren't counted."], "on HSE06": ["Our DFT code then relaxed the perfect cell and five of the defect's structures in HSE06, on the same lattice but without dispersion forces. The perfect cell's atoms moved by up to 0.02 Å, which gained 0.05 eV, and the defect's structures were given the same moves beforehand. The valence-band top and the gap of 2.44 eV are HSE06's by our DFT code for the crystal's own cell, whose atoms were relaxed likewise, but on a k-mesh and with its symmetry kept. That widened the gap by 0.07 eV.", "The study in r²SCAN has these doubts. A charge more negative than 0 would be unusual for this defect, and isn't counted. Whether a charge more negative than +1 is stable isn't known, since that turns on an energy that this method can't give. The hybrid started only from its structures, so a level beside a charge of −1 isn't settled here either.", "At each structure's end our DFT code searched for a lower electronic state, with the net spin free. The atoms were held in that search, so it can miss a state that is lower only once they have moved. For the states that count it found none more than 0.03 eV lower.", "With r²SCAN+rVV10, VASP also relaxed the states that are stable or nearly so in a larger supercell, of 96 atoms whose images lie 15.1 Å apart, and corrected them likewise. That changed their energies by −0.05 eV at +1, +0.01 eV at 0, +0.14 eV at −1, +0.24 eV at −2 and +0.41 eV at −3. HSE06 wasn't run in that cell, and its energies at those charges are given the same changes. A still larger cell might move a level by up to as much again, either way. Any other charge takes the change of the nearest one that was repeated.", "As the Fermi level rises through the gap, the defect's charge seems to go from +1 to −1, then −3. (+1/−1) isn't settled, and came out 1.86 eV above the valence-band top and 0.58 eV below the conduction-band bottom. It takes more than one electron at once (negative U), and there the charge 0 lies 0.18 eV higher. (−1/−3) isn't settled, and came out 2.36 eV above the valence-band top and 0.09 eV below the conduction-band bottom. It takes more than one electron at once (negative U), and there the charge −2 lies 0.15 eV higher.", "Counting from the valence-band top, the study from r²SCAN+rVV10's energies, in HSE06's gap of 2.38 eV on r²SCAN's structure, has (+1/−1) at 1.71 eV; (−1/−3) at 2.19 eV. Not all of that study's levels are settled.", "At a charge of +1, it has 4 Se at 2.90 to 3.03 Å, and 2 Se atoms have moved 0.6 to 0.8 Å away from it. At a charge of −1, it has 5 Se at 2.90 to 3.52 Å, and one Se atom has moved 1.1 Å away from it. At a charge of −3, it has 5 Se at 2.96 to 3.47 Å and 1 Ge at 3.52 Å, and 3 Se atoms have moved 0.8 to 0.9 Å off their sites.", "The defect's own relaxation in HSE06 gained 0.03 eV at +1, 0.02 eV at 0, 0.03 eV at −1, 0.05 eV at −2 and 0.06 eV at −3.", "The following capture's numbers are only for information, and aren't settled, since one of its two states isn't counted as stable. At a charge of −1 the defect can capture a hole from the valence-band top, which frees 1.68 eV. Of that relaxation, 0.05 eV is the correction for the cell's size, mostly for the ions' polarisation beyond it. The motion and its forces are only those within the cell. By the forces that set off that motion, the phonons' mean energy is 17 meV, and so the Huang–Rhys factor is 31. That makes the band 0.22 eV wide at half its height in the cold, and 0.40 eV at 300 K. The two states' parabolas cross 0.63 eV up, which is the classical barrier to capture without light. Any error in HSE06's gap passes into these energies. This capture is at the level (0/−1), 1.68 eV above the valence-band top and 0.77 eV below the conduction-band bottom. That isn't among the levels above, since the state at a charge of 0 misses being stable by 0.18 eV where it comes nearest. In that state, with one unpaired electron and 66% of the atoms' spin on two Se and one Ge, it has 4 Se at 2.89 to 3.07 Å, and one Se atom has moved 1.0 Å away from it.", "At a charge of −1, −2 and −3 at least one starting structure didn't settle, or moved atoms too far out for this cell, and is left out. At a charge of −1 and −3 even the tetrahedra far from the defect turn, though they keep their bonds, so the energy there depends more than usual on the cell's size. That near the conduction-band bottom, and at so high a charge, (−1/−3) may not lie in the gap at all, given the error of the correction for the cell's size. At a charge of −1 or −3 the defect has more electrons than its kind usually holds. The extra electrons may be trapped on the host's atoms beside it, and no run shows whether they would be lower if trapped far away. The search stops at a charge of −3, though the defect may have room for more electrons. So a level may be missing where the Fermi level is high. Runs beyond it were made, but some didn't settle or moved atoms too far out for this cell.", "HSE06 often makes so wide a gap too narrow, by a few tenths of an eV or, in the widest, by over 2 eV, so levels may lie further from one edge or both than is given, and one just inside the true gap may be missed."], "on DD-RSH-CAM": ["Our DFT code then relaxed the perfect cell and five of the defect's structures in DD-RSH-CAM, on the same lattice but without dispersion forces. The perfect cell's atoms moved by up to 0.02 Å, which gained 0.07 eV, and the defect's structures were given the same moves beforehand. The valence-band top and the gap of 2.85 eV are DD-RSH-CAM's by our DFT code for the crystal's own cell, whose atoms were relaxed likewise, but on a k-mesh and with its symmetry kept. That widened the gap by 0.09 eV. DD-RSH-CAM's share of exact exchange falls from 100% at short range to 14% at long range, which is the inverse of the crystal's electronic permittivity, and is half way between at 0.4 Å.", "The study in r²SCAN has these doubts. A charge more negative than 0 would be unusual for this defect, and isn't counted. Whether a charge more negative than +1 is stable isn't known, since that turns on an energy that this method can't give. The hybrid started only from its structures, so a level beside a charge of −1 isn't settled here either.", "At each structure's end our DFT code searched for a lower electronic state, with the net spin free. The atoms were held in that search, so it can miss a state that is lower only once they have moved. For the states that count it found none more than 0.03 eV lower.", "With r²SCAN+rVV10, VASP also relaxed the states that are stable or nearly so in a larger supercell, of 96 atoms whose images lie 15.1 Å apart, and corrected them likewise. That changed their energies by −0.05 eV at +1, +0.01 eV at 0, +0.14 eV at −1, +0.24 eV at −2 and +0.41 eV at −3. DD-RSH-CAM wasn't run in that cell, and its energies at those charges are given the same changes. A still larger cell might move a level by up to as much again, either way. Any other charge takes the change of the nearest one that was repeated.", "As the Fermi level rises through the gap, the defect's charge seems to go from +1 to −1, then −3. (+1/−1) isn't settled, and came out 2.12 eV above the valence-band top and 0.73 eV below the conduction-band bottom. It takes more than one electron at once (negative U), and there the charge 0 lies 0.19 eV higher. (−1/−3) isn't settled, and came out 2.61 eV above the valence-band top and 0.24 eV below the conduction-band bottom. It takes more than one electron at once (negative U), and there the charge −2 lies 0.15 eV higher.", "Counting from the valence-band top, the study from r²SCAN+rVV10's energies, in HSE06's gap of 2.4 eV, has (+1/−1) at 1.71 eV; (−1/−3) at 2.19 eV. That puts (+1/−1) 0.66 eV and (−1/−3) 0.18 eV below HSE06's conduction-band bottom. Not all of that study's levels are settled.", "At a charge of +1, it has 4 Se at 2.89 to 3.03 Å, and 2 Se atoms have moved 0.6 to 0.8 Å away from it. At a charge of −1, it has 5 Se at 2.89 to 3.52 Å, and one Se atom has moved 1.1 Å away from it. At a charge of −3, it has 5 Se at 2.96 to 3.45 Å and 1 Ge at 3.51 Å, and 3 Se atoms have moved 0.8 to 0.9 Å off their sites.", "The defect's own relaxation in DD-RSH-CAM gained 0.02 eV at +1, 0.02 eV at 0, 0.03 eV at −1, 0.05 eV at −2 and 0.07 eV at −3.", "The following capture's numbers are only for information, and aren't settled, since one of its two states isn't counted as stable. At a charge of −1 the defect can capture a hole from the valence-band top, which frees 1.93 eV. The atoms then move, by 6.2 amu^½ Å in mass-weighted distance, and give 0.53 eV to phonons, so the emission peaks at 1.40 eV. Of that relaxation, 0.05 eV is the correction for the cell's size, mostly for the ions' polarisation beyond it. The motion and its forces are only those within the cell. By the forces that set off that motion, the phonons' mean energy is 17 meV, and so the Huang–Rhys factor is 31. That makes the band 0.22 eV wide at half its height in the cold, and 0.40 eV at 300 K. The two states' parabolas cross 0.91 eV up, which is the classical barrier to capture without light. Any error in DD-RSH-CAM's gap passes into these energies. This capture is at the level (0/−1), 1.93 eV above the valence-band top and 0.92 eV below the conduction-band bottom. That isn't among the levels above, since the state at a charge of 0 misses being stable by 0.19 eV where it comes nearest. In that state, with one unpaired electron and 67% of the atoms' spin on two Se and one Ge, it has 4 Se at 2.89 to 3.07 Å, and one Se atom has moved 1.0 Å away from it.", "At a charge of −1, −2 and −3 at least one starting structure didn't settle, or moved atoms too far out for this cell, and is left out. At a charge of −1 and −3 even the tetrahedra far from the defect turn, though they keep their bonds, so the energy there depends more than usual on the cell's size. That near the conduction-band bottom, and at so high a charge, (−1/−3) may not lie in the gap at all, given the error of the correction for the cell's size. At a charge of −1 or −3 the defect has more electrons than its kind usually holds. The extra electrons may be trapped on the host's atoms beside it, and no run shows whether they would be lower if trapped far away. The search stops at a charge of −3, though the defect may have room for more electrons. So a level may be missing where the Fermi level is high. Runs beyond it were made, but some didn't settle or moved atoms too far out for this cell."]}, "run_times": ["HSE06 single point, with a search for lower states, in our DFT code, 2 runs (48 to 49 atoms): 146 to 366 s each on 8 vCPUs (AMD EPYC, Intel Xeon).", "HSE06 relaxation, with a search for lower states, in our DFT code, 6 runs (48 to 49 atoms): 101 to 1,775 s each on 8 vCPUs (AMD EPYC, Intel Xeon).", "HSE06 band edges of the host in our DFT code (6 atoms): 10 s on 16 vCPUs (AMD EPYC).", "HSE06 relaxation of the host's own cell in our DFT code (6 atoms): 11 s on 8 vCPUs (AMD EPYC).", "HSE06 band edges of the host in our DFT code (6 atoms): 81 s on 8 vCPUs (Intel Xeon).", "DD-RSH-CAM single point, with a search for lower states, in our DFT code, 2 runs (48 to 49 atoms): 196 to 546 s each on 8 vCPUs (AMD EPYC, Intel Xeon).", "DD-RSH-CAM relaxation, with a search for lower states, in our DFT code, 6 runs (48 to 49 atoms): 168 to 2,184 s each on 8 vCPUs (AMD EPYC, Intel Xeon).", "DD-RSH-CAM band edges of the host in our DFT code (6 atoms): 13 s on 16 vCPUs (AMD EPYC).", "DD-RSH-CAM relaxation of the host's own cell in our DFT code (6 atoms): 17 s on 8 vCPUs (AMD EPYC).", "DD-RSH-CAM band edges of the host in our DFT code (6 atoms): 32 s on 8 vCPUs (Intel Xeon).", "HSE06 single point of a reference in our DFT code (1 atoms): 9 s on 8 vCPUs (AMD EPYC).", "r²SCAN+rVV10 single point, with a search for lower states, in our DFT code, 4 runs (48 to 49 atoms): 43 to 84 s each on 8 vCPUs (AMD EPYC, Intel Xeon).", "r²SCAN+rVV10 single point of a reference in our DFT code (1 atoms): 5 s on 8 vCPUs (AMD EPYC)."]}